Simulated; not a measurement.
{"formula": "CuHg2BS4", "space_group": "I-4", "property": "point defect", "of": {"defect": "Eu on Hg's site", "site": ["Hg", "2c", 0, 0.5, 0.25]}, "method": {"name": "HSE06 supercell at one k-point, with the atoms held where r²SCAN left them after a search in PBEsol, and corrected for its size", "program": "VASP 6.6.1, with our DFT code for the band gap and the permittivities, and pydefect 0.10.1 for the correction", "known_error": "Levels of a 4f shell weren't checked against measurement, but in r²SCAN Eu's lay 1.1 and 2.9 eV nearer the valence band, in two crystals, than an empirical model of spectra puts them."}, "notes": ["Each charge's spin was set by Hund's rule.", "The remaining notes are on the crystal's structure and ground state.", "r²SCAN puts Cu's and Ag's filled d levels too high, so such a compound's gap is typically 0.6 to 1.1 eV too narrow, and can close."], "caution": "Some of these results are doubtful; see the notes after them.", "structure": {"cell": {"a": 5.493, "c": 10.195}, "sites": [["Cu", "2a", 0, 0, 0], ["Hg", "2b", 0, 0, 0.5], ["Hg", "2c", 0, 0.5, 0.25], ["B", "2d", 0, 0.5, 0.75], ["S", "8g", 0.1786, 0.2794, 0.8638]], "relaxed_in": "r²SCAN", "starting_structure": "a calculated one from the Alexandria database"}, "values": {"stable_charges": null, "transition_levels": null}, "ground_state": {"method": "r²SCAN", "program": "our DFT code", "energy_above_hull_meV_per_atom": 34, "magnetic_order": "none"}, "notes_on_the_results": {"notes": ["Charges from +1 to −1 were calculated, in a supercell of 48 atoms whose images lie 10.1 Å apart. There, at one mean-value k-point, away from Γ, VASP relaxed 13 defect structures with PBEsol, and then, with r²SCAN, the best at each charge that the defect held. A relaxation stops, often at its first step in the second functional, once it is predicted to gain under 4 meV more in the first or 8 meV in the second, and that gain is counted. One that runs out of steps may have up to 50 meV left. The size correction (after Kumagai and Oba) uses a static permittivity of 17.2 to 19.8 by axis, from our DFT code's perturbation theory with r²SCAN. That functional gives this crystal a direct gap of only 0.44 eV, so the permittivity is a rough one, from a coarse k-mesh that avoids the points of high symmetry. Of two sites it is on the one that is lowest at a charge of +1, by 0.54 eV in PBEsol. Its other charges were started only there, and on another site its levels may differ.", "VASP then ran HSE06 on three of the defect's structures and on the perfect cell, with the atoms held. Those are the states that were stable in r²SCAN or might become so, with any other spin that lay lowest in PBEsol but that neither of the two could hold, and the hybrid hasn't tested any other charge. The valence-band top is the perfect cell's highest level, moved by r²SCAN's step from its k-point to the true top, and the gap of 1.3 eV is HSE06's by our DFT code. These values leave out spin–orbit coupling, which hardly changes the ground state's gap.", "Its levels in HSE06 aren't settled, since not every run finished soundly.", "Counting from the valence-band top, the study from r²SCAN's energies, in the same gap, has no level in the gap.", "These further numbers aren't settled. By HSE06's own states, at 0 and −1, the charge is 0 throughout the gap."]}, "run_times": {"this_property": ["Our DFT code, HSE06 single point with band energies (8 atoms, 5×5×5 k-mesh, bands at 2 k-points): 1.9 min on 16 vCPUs (Intel Xeon).", "Our DFT code, r²SCAN single point with band energies (8 atoms, 128 k-points, bands at 4 k-points): 4 s on 4 vCPUs (AMD EPYC 9R45).", "Our DFT code, r²SCAN DFPT permittivity and Born charges with their ground state (8 atoms, 4×4×4 k-mesh): 3.5 min on 4 vCPUs (AMD EPYC 9R14).", "Our DFT code, r²SCAN DFPT Γ-point phonons with their ground state (8 atoms, 4×4×4 k-mesh): 15 min on 4 vCPUs (AMD EPYC 9R45).", "pydefect, finite-size charge corrections, 12 runs: 1 to 3 s each on 4 vCPUs, summing to 23 s.", "Its runs, timed or not, include those on the perfect crystal, and the semilocal search for the defect's structures."]}}